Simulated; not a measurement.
{"material": "amorphous SiO₂/largely crystalline HfO₂ with an oxide layer of 50% B and 50% V", "family": "dipole layers between amorphous silica and largely crystalline hafnia", "design": {"dopant": "B", "codopant": "V", "share": 50}, "added_cations_1e14_per_cm2": {"B": 3.63, "V": 3.63}, "method": "Learned potentials made this structure. NEP89 quenched the two films, and PET-MAD relaxed them, and then, with every mass set to 25 u, melted the middle of the stack at 5000 K, held it at 3200 K for 4.5 ps, cooled it to 1400 K in 9 ps and then to 100 K, and relaxed it. r²SCAN at 500 eV (PAW, Γ point, dipole correction) then relaxed it for up to 12 steps, towards 0.12 eV/Å. Atoms tagged 0 stayed where the potentials put them, and those tagged 2 moved as one body. The undoped stacks' and crystalline oxides' values were calculated beforehand in the DFT code, with the same PAW files. A threshold shift is the vacuum step of a blank, which is the same stack with a layer of HfO₂, less this stack's.", "check_against_measurements": "This method missed its check: for six elements, differences between mean shifts were 0.32 V off, where 0.25 was allowed and predicting no change gives 0.44. That supports a large change's direction, and not its size. The other quantities are unchecked. No measured shift was compared for B. No measured shift was compared for V.", "limits": "There is no silicon channel, gate metal or fixed charge, and the layer was put at the interface by hand. The potentials have no explicit long-range electrostatics. PET-MAD's energies favour large dipoles more than r²SCAN's do, so it probably exaggerates differences between layers. The slab's free faces can set its gap. The melt's height is fixed by an assumed volume for each oxide, which the added thickness mostly repeats.", "note": "This is one small glass. Its step scatters from glass to glass by 0.6 to 1.2 V, depending on the layer, so only the mean of many is a prediction. A state's shares are as the DFT code divides it among the atoms, and another division would give other shares.", "zero_of_the_shifts": "The blank only adds HfO₂ to HfO₂, which should shift nothing, yet its vacuum step lies 0.26 ± 0.05 V from that of the stack with no layer, for an unknown cause. So the zero of these shifts is unsure by about that much, and those from the blank were mostly more negative than the measured ones. This layer's mean shift is negative from the blank and positive from the stack with no layer, so the calculation doesn't show which way it moves a threshold.", "threshold_shift_of_all_cells_V": {"mean": -0.164, "standard_error": 0.074, "cells": 119, "mean_from_the_stack_with_no_layer": 0.111}, "r2SCAN": {"vacuum_step_hafnia_less_silica_eV": -1.848, "slab_gap_eV": 2.634, "highest_filled_state_shares": {"O": 0.95, "Si": 0.04, "Hf": 0.0, "V": 0.0, "B": 0.0}, "lowest_empty_state_shares": {"O": 0.25, "Si": 0.0, "Hf": 0.02, "V": 0.72, "B": 0.01}, "threshold_shift_V": 0.703, "largest_force_left_eV_per_angstrom": 0.688, "dopants": {"B": {"effective_coordination_number": 2.99, "oxygen_bond_angstrom": 1.376, "share_of_its_oxygens_on_Si": 0.55, "share_of_its_oxygens_on_Hf": 0.18}, "V": {"effective_coordination_number": 3.8, "oxygen_bond_angstrom": 1.717, "share_of_its_oxygens_on_Si": 0.19, "share_of_its_oxygens_on_Hf": 0.56}}, "Si_O_Si_bridges": 42, "oxygens_on_one_Si": 12, "O_O_bonds": 0}, "structure_from_the_learned_potentials": {"cell_angstrom": [10.5, 10.5, 29.0], "elements": "O O O O O O O O O Si O O Si Si O Si Si Si O O O O O O O Si O O O O O Si O O O O O O O O O O Si Si Si O Si O O O Si O O O Si Si O O Si Si Si O Si O Si Si O O Si O Si Si O Hf O O Hf Hf Hf O O Hf Hf O O O O Hf O O O O Hf Hf Hf Hf Hf O O O O Hf Hf O O O Hf O Hf O O O Hf Hf O O Hf O O Hf O Hf O O O Hf Hf O O O O O O Hf O O O O O O O O O O O V O O O B O O O O V O B O B O O O V O O O B V", "tags": "011011101101010001010010001001110010000111001101111111010001000001001111211122121221111211221111112221122222122211212222221212211111221222121111111111111111111111111111", "positions_angstrom": [[2.528, 2.356, 7.672], [0.275, 8.337, 9.909], [0.395, 4.095, 12.192], [9.384, 2.866, 5.399], [2.693, 5.129, 12.834], [0.919, 7.073, 13.217], [10.108, 9.04, 12.856], [5.701, 1.542, 8.057], [3.965, 2.741, 9.844], [1.82, 7.907, 9.805], [9.777, 0.232, 5.669], [2.153, 6.77, 10.896], [1.121, 2.605, 8.446], [9.376, 4.499, 12.599], [4.651, 5.591, 5.13], [5.046, 5.304, 8.284], [5.757, 1.38, 6.445], [9.678, 9.509, 9.725], [10.267, 6.33, 7.485], [8.438, 3.264, 12.071], [6.161, 8.542, 7.787], [0.676, 4.146, 8.29], [3.478, 7.624, 13.083], [8.3, 8.687, 6.118], [2.06, 7.514, 8.27], [2.782, 2.344, 6.054], [3.815, 0.498, 10.883], [6.246, 7.569, 5.344], [6.214, 5.723, 7.252], [10.009, 0.236, 10.831], [8.412, 9.071, 10.699], [2.317, 6.666, 12.507], [2.756, 3.814, 5.366], [6.211, 10.37, 5.97], [6.448, 2.262, 10.606], [10.495, 1.789, 7.605], [9.468, 9.701, 8.124], [2.093, 6.323, 5.96], [4.251, 1.66, 5.832], [5.153, 9.09, 10.151], [1.48, 1.978, 9.896], [7.13, 7.133, 9.925], [6.706, 8.83, 6.29], [8.045, 3.649, 5.986], [4.149, 8.396, 14.344], [5.336, 2.341, 15.148], [3.29, 5.213, 5.948], [5.95, 3.22, 13.045], [1.966, 0.758, 15.781], [4.762, 6.64, 9.164], [2.919, 1.858, 10.683], [5.797, 4.035, 8.872], [7.966, 0.08, 12.965], [8.85, 5.932, 11.988], [1.117, 7.121, 6.999], [6.866, 3.383, 11.714], [1.428, 1.684, 5.405], [7.371, 4.934, 5.158], [9.78, 4.975, 8.251], [1.844, 3.754, 12.832], [6.162, 5.963, 5.647], [6.855, 2.518, 6.009], [9.676, 9.382, 6.553], [8.59, 4.231, 7.426], [10.389, 1.69, 5.973], [5.833, 7.885, 9.262], [3.717, 4.89, 7.478], [0.492, 8.458, 6.308], [9.066, 9.924, 11.966], [9.04, 5.322, 9.624], [5.476, 2.542, 9.328], [7.899, 5.9, 10.64], [3.494, 9.187, 23.87], [1.673, 7.231, 19.7], [8.966, 0.522, 18.259], [5.124, 9.563, 13.697], [1.745, 2.786, 23.44], [1.746, 8.035, 23.438], [9.289, 3.704, 15.925], [6.997, 6.746, 23.807], [0.629, 3.24, 16.998], [3.494, 5.371, 22.34], [5.245, 8.034, 23.439], [5.055, 7.468, 15.308], [8.736, 5.785, 18.295], [6.993, 9.417, 15.722], [5.978, 5.734, 17.158], [10.499, 0.122, 22.339], [0.036, 0.462, 20.28], [10.172, 7.958, 14.968], [10.493, 3.937, 23.864], [5.244, 9.502, 22.05], [0.122, 4.697, 18.513], [5.23, 1.657, 19.702], [7.13, 4.387, 18.566], [10.48, 9.773, 18.579], [8.576, 7.08, 19.764], [6.85, 7.959, 19.01], [10.496, 6.748, 23.806], [3.496, 1.497, 23.812], [1.746, 4.251, 22.048], [5.136, 8.843, 19.842], [2.964, 9.834, 17.129], [8.747, 9.506, 22.046], [1.747, 1.524, 21.858], [8.748, 6.776, 21.852], [8.745, 2.784, 23.433], [10.496, 9.189, 23.864], [8.948, 1.866, 19.647], [6.992, 3.935, 23.86], [5.242, 1.523, 21.852], [6.996, 1.496, 23.803], [6.233, 7.869, 16.815], [1.856, 1.76, 19.812], [5.245, 6.774, 21.855], [6.506, 0.04, 20.158], [5.243, 2.785, 23.434], [8.744, 4.254, 22.045], [8.751, 1.526, 21.85], [10.495, 5.37, 22.338], [1.748, 6.773, 21.855], [6.995, 0.119, 22.338], [3.533, 2.727, 19.898], [3.495, 3.938, 23.866], [1.605, 0.565, 18.243], [6.994, 5.371, 22.338], [3.495, 0.12, 22.344], [7.34, 4.095, 16.318], [4.694, 8.864, 17.825], [10.317, 8.298, 19.96], [0.282, 3.001, 19.731], [3.774, 0.07, 20.171], [1.748, 9.499, 22.046], [8.746, 8.038, 23.435], [1.819, 5.682, 18.54], [3.495, 6.746, 23.81], [10.496, 1.496, 23.81], [5.243, 4.252, 22.044], [10.407, 5.753, 20.248], [6.996, 9.187, 23.863], [7.151, 5.523, 20.225], [3.557, 7.687, 20.07], [3.106, 3.041, 16.624], [5.455, 3.182, 18.017], [2.756, 9.165, 10.075], [6.885, 9.469, 13.966], [7.048, 2.71, 19.86], [7.325, 8.049, 13.443], [3.049, 9.031, 15.338], [6.259, 4.926, 16.065], [8.842, 3.324, 18.141], [5.543, 4.69, 14.928], [9.215, 4.552, 14.189], [2.629, 2.55, 12.106], [1.198, 2.226, 15.665], [6.706, 4.881, 11.102], [0.047, 8.026, 13.634], [9.416, 8.218, 17.581], [3.946, 9.725, 10.379], [10.061, 1.966, 15.176], [1.697, 8.57, 18.075], [1.726, 3.256, 14.367], [9.457, 7.088, 16.288], [4.416, 0.885, 17.609], [10.272, 5.497, 16.458], [7.892, 6.863, 15.856], [5.614, 3.429, 14.336], [4.564, 2.392, 16.752]]}, "structure_after_r2SCAN": {"cell_angstrom": [10.5, 10.5, 29.0], "elements": "O O O O O O O O O Si O O Si Si O Si Si Si O O O O O O O Si O O O O O Si O O O O O O O O O O Si Si Si O Si O O O Si O O O Si Si O O Si Si Si O Si O Si Si O O Si O Si Si O Hf O O Hf Hf Hf O O Hf Hf O O O O Hf O O O O Hf Hf Hf Hf Hf O O O O Hf Hf O O O Hf O Hf O O O Hf Hf O O Hf O O Hf O Hf O O O Hf Hf O O O O O O Hf O O O O O O O O O O O V O O O B O O O O V O B O B O O O V O O O B V", "tags": "011011101101010001010010001001110010000111001101111111010001000001001111211122121221111211221111112221122222122211212222221212211111221222121111111111111111111111111111", "positions_angstrom": [[2.528, 2.356, 7.672], [0.594, 8.832, 9.957], [0.502, 4.234, 12.123], [9.384, 2.866, 5.399], [2.778, 5.413, 12.491], [0.922, 7.31, 12.857], [10.152, 9.364, 12.909], [5.701, 1.542, 8.057], [4.016, 2.623, 9.851], [2.07, 8.321, 9.634], [9.777, 0.232, 5.669], [2.602, 7.427, 10.854], [1.121, 2.605, 8.446], [9.471, 4.54, 12.553], [4.651, 5.591, 5.13], [5.046, 5.304, 8.284], [5.757, 1.38, 6.445], [9.738, 9.68, 9.722], [10.267, 6.33, 7.485], [8.562, 3.31, 11.977], [6.161, 8.542, 7.787], [0.676, 4.146, 8.29], [3.461, 7.841, 13.296], [8.3, 8.687, 6.118], [2.06, 7.514, 8.27], [2.782, 2.344, 6.054], [3.729, 0.447, 11.072], [6.246, 7.569, 5.344], [6.214, 5.723, 7.252], [9.812, 0.514, 10.749], [8.606, 9.004, 10.736], [2.445, 6.995, 12.393], [2.756, 3.814, 5.366], [6.211, 10.37, 5.97], [6.536, 2.274, 10.576], [10.495, 1.789, 7.605], [9.468, 9.701, 8.124], [2.093, 6.323, 5.96], [4.251, 1.66, 5.832], [5.257, 9.155, 10.214], [1.505, 1.996, 9.913], [7.162, 7.185, 9.949], [6.706, 8.83, 6.29], [8.045, 3.649, 5.986], [4.126, 8.701, 14.477], [5.601, 2.638, 15.195], [3.29, 5.213, 5.948], [6.095, 3.276, 13.009], [3.077, 1.549, 15.874], [4.802, 6.656, 9.165], [2.927, 1.862, 10.735], [5.776, 4.039, 8.887], [7.908, 0.237, 12.865], [8.872, 5.973, 12.013], [1.117, 7.121, 6.999], [6.979, 3.41, 11.654], [1.428, 1.684, 5.405], [7.371, 4.934, 5.158], [9.78, 4.975, 8.251], [1.988, 4.023, 12.721], [6.162, 5.963, 5.647], [6.855, 2.518, 6.009], [9.676, 9.382, 6.553], [8.59, 4.231, 7.426], [10.389, 1.69, 5.973], [5.862, 7.912, 9.277], [3.717, 4.89, 7.478], [0.492, 8.458, 6.308], [9.058, 10.084, 11.924], [9.083, 5.362, 9.635], [5.524, 2.534, 9.326], [7.942, 5.951, 10.644], [3.651, 9.456, 23.834], [1.854, 7.616, 19.7], [9.14, 0.876, 18.216], [5.111, 9.825, 13.774], [1.902, 3.055, 23.403], [1.902, 8.304, 23.401], [9.632, 3.81, 15.938], [7.154, 7.015, 23.77], [1.056, 3.624, 16.992], [3.651, 5.64, 22.303], [5.402, 8.303, 23.402], [5.03, 7.769, 15.44], [8.966, 6.156, 18.188], [7.095, 9.628, 15.664], [6.258, 5.951, 17.029], [10.656, 0.39, 22.303], [0.25, 0.726, 20.22], [10.387, 7.985, 14.824], [10.65, 4.206, 23.827], [5.401, 9.77, 22.014], [0.375, 5.02, 18.483], [5.42, 2.009, 19.64], [7.366, 4.636, 18.47], [10.636, 10.088, 18.474], [8.745, 7.329, 19.747], [7.021, 8.221, 18.976], [10.653, 7.016, 23.77], [3.653, 1.766, 23.776], [1.903, 4.519, 22.012], [5.341, 9.144, 19.808], [3.228, 10.264, 17.195], [8.904, 9.774, 22.01], [1.904, 1.793, 21.822], [8.905, 7.045, 21.816], [8.902, 3.053, 23.396], [10.653, 9.457, 23.828], [9.214, 2.191, 19.628], [7.149, 4.204, 23.823], [5.399, 1.791, 21.816], [7.153, 1.764, 23.767], [6.37, 8.106, 16.796], [2.125, 1.991, 19.761], [5.402, 7.042, 21.818], [6.63, 0.323, 20.124], [5.4, 3.054, 23.397], [8.901, 4.522, 22.008], [8.908, 1.794, 21.814], [10.652, 5.639, 22.301], [1.905, 7.041, 21.818], [7.152, 0.388, 22.301], [3.721, 3.083, 19.88], [3.652, 4.207, 23.829], [1.703, 0.972, 18.038], [7.151, 5.639, 22.301], [3.652, 0.389, 22.307], [7.677, 4.315, 16.284], [4.893, 9.2, 17.828], [10.422, 8.59, 19.848], [0.566, 3.29, 19.678], [3.823, 0.422, 20.167], [1.905, 9.768, 22.01], [8.903, 8.306, 23.398], [2.001, 6.106, 18.506], [3.652, 7.014, 23.773], [10.652, 1.765, 23.773], [5.4, 4.521, 22.007], [10.544, 6.021, 20.224], [7.153, 9.455, 23.827], [7.355, 5.766, 20.153], [3.731, 8.041, 20.099], [3.523, 3.824, 16.587], [5.723, 3.412, 17.925], [3.091, 9.538, 9.321], [6.87, 9.659, 13.919], [7.299, 2.986, 19.796], [7.236, 8.219, 13.388], [3.041, 9.438, 15.427], [6.618, 5.14, 15.958], [9.146, 3.635, 18.111], [5.979, 4.927, 14.77], [9.391, 4.457, 14.151], [2.694, 2.712, 12.101], [1.792, 2.707, 15.695], [6.768, 4.902, 11.056], [0.135, 8.228, 13.485], [9.695, 8.575, 17.345], [4.08, 9.885, 10.226], [10.766, 2.097, 15.283], [1.943, 9.004, 18.175], [2.021, 3.772, 14.341], [9.613, 7.295, 16.215], [4.603, 1.264, 17.831], [10.414, 5.653, 16.376], [8.045, 7.15, 15.769], [5.898, 3.64, 14.283], [4.665, 2.711, 16.687]]}, "run_times": ["melt and quench of 2 cells with the learned potential PET-MAD, 64 runs (168 atoms): 3,073 to 8,856 s each on 4 vCPUs (AMD EPYC, Intel Xeon).", "r²SCAN relaxation, 128 runs (168 atoms): 133 to 904 s each on 16 vCPUs (AMD EPYC, Intel Xeon).", "HSE06 single point, 4 runs (168 atoms): 426 to 1,150 s each on 16 vCPUs (AMD EPYC, Intel Xeon)."]}